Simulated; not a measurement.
{"formula": "Ag3AsSe4", "space_group": "Pmn2_1", "property": "band gap", "method": {"name": "HSE06, without phonons or spin–orbit coupling, but for the values that name the coupling", "program": "dft", "known_error": "In our tests on 80 compounds of Cu or Ag, HSE06 missed the measured gap by 0.35 eV on average, and was usually too narrow."}, "notes": ["HSE06's band edges were sought on its k-mesh, at points where the ground state's bands lie at or near their edges, and where its own levels pointed to a narrower gap. So a place that symmetry doesn't fix is usually taken from those bands, and is only rough.", "Coordinates of k are in the reciprocal axes of the conventional cell."], "caution": "The crystal's structure or ground state is in some doubt; see the notes after the results.", "values": {"band_gap_eV": 0.92, "gap_type": "indirect", "valence_top_at": "near k = (0, 0, 0.39)", "conduction_bottom_at": "Γ", "least_direct_gap_eV": 0.97, "least_direct_gap_at": "Γ", "band_gap_with_spin_orbit_eV": 0.92}, "structure": {"cell": {"a": 7.97, "b": 7.41, "c": 6.663}, "sites": [["Ag", "2a", 0, 0.1628, 0], ["Ag", "4b", 0.2002, 0.2793, 0.3707], ["As", "2a", 0, 0.7996, 0.3997], ["Se", "2a", 0, 0.0755, 0.576], ["Se", "2a", 0, 0.8135, 0.0469], ["Se", "4b", 0.2354, 0.6293, 0.4984]], "relaxed_in": "r²SCAN+rVV10", "starting_structure": "a calculated one from the Alexandria database"}, "ground_state": {"method": "r²SCAN+rVV10", "program": "dft", "energy_above_hull_meV_per_atom": 39, "band_gap_eV": 0.33, "magnetic_order": "none"}, "notes_on_the_results": {"notes": ["Spin–orbit coupling doesn't change the gap in r²SCAN on this structure, and so is taken not to change HSE06's.", "The remaining notes are on the crystal's structure and ground state.", "The crystal's relaxation moved far from the starting structure.", "An estimate puts this formula's other structure higher. It rests on a stored DFT result in the DFT code's r²SCAN, shifted by a fit to the scale of the DFT code's r²SCAN+rVV10. Only the shift depends on a structure that a learned potential relaxed."]}, "run_times": {"this_property": ["HSE06 single point with band energies (16 atoms, 54 k-points, bands at 7 k-points): 73 s on 16 vCPUs (AMD EPYC).", "HSE06 single point (16 atoms, 54 k-points): 2.9 min on 16 vCPUs (AMD EPYC).", "r²SCAN single point, 2 runs (16 atoms): 27 s (36 k-points) and 66 s (120 k-points) on 4 vCPUs (AMD EPYC).", "r²SCAN single point with band energies (16 atoms, 72 k-points, bands at 94 k-points): 66 s on 16 vCPUs (Intel Xeon).", "r²SCAN single point with band energies (16 atoms, 72 k-points, bands at 11 k-points): 44 s on 4 vCPUs (AMD EPYC).", "r²SCAN+SOC single point with band energies (16 atoms, 48 k-points, with a search for the band edges over many further k-points): 2.6 min on 16 vCPUs (AMD EPYC).", "Together these used 2.2 vCPU-hours.", "Of these, the runs added for a study of the band edges with spin–orbit coupling (methods run: r²SCAN, r²SCAN+SOC) used 68 vCPU-minutes.", "A calculation may also rest on runs that weren't added for it."]}}